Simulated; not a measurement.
{"formula": "Sr2YTaO6", "space_group": "Fm-3m", "property": "electric field gradients and quadrupole couplings", "method": {"name": "r²SCAN", "program": "dft", "known_error": "In our tests on 74 crystals, 83 quadrupole couplings of various elements lay typically 10% from the measured ones, and within 25% four times in five, though small ones can be far off."}, "notes": ["The gradients are for atoms at rest. Vzz is the tensor's principal value of largest size. A coupling is the size of eQVzz/h, for the isotope's tabulated quadrupole moment Q (Stone, IAEA, INDC(NDS)-0833, 2021).", "Spin–orbit coupling is left out, which can move the gradients at and beside Ta. In our tests it moved some heavy elements' by next to nothing, and Bi's in Bi₂Se₃ by over half.", "The remaining notes are on the crystal's structure and ground state.", "In a wide-gap oxide of Ti, V, Nb, Ta, Mo or W, the gap in r²SCAN is typically 0 to 15% below the measured edge of absorption, by our tests."], "structure": {"cell": {"a": 8.344}, "sites": [["Sr", "8c", 0.25, 0.25, 0.25], ["Y", "4a", 0, 0, 0], ["Ta", "4b", 0.5, 0.5, 0.5], ["O", "24e", 0.2631, 0, 0]], "relaxed_in": "r²SCAN", "starting_structure": "a guess, made by putting other elements into another crystal's structure, and relaxing or resizing it with learned potentials"}, "values": {"sites": {"Sr": {"Vzz_1e21_V_per_m2": 0.0}, "Y": {"Vzz_1e21_V_per_m2": 0.0}, "Ta": {"Vzz_1e21_V_per_m2": 0.0}, "O": {"Vzz_1e21_V_per_m2": -2.01, "asymmetry": 0.0, "Vzz_axis": "along ⟨100⟩ (along its bonds to Ta and Y)", "isotope": "17O", "quadrupole_coupling_size_MHz": 1.25, "highest_NQR_line_MHz": 0.374}}}, "ground_state": {"method": "r²SCAN", "program": "dft", "energy_above_hull_meV_per_atom": 67, "magnetic_order": "none"}, "notes_on_the_results": {"notes": ["Among the atoms of O, Vzz lies along 3 different directions.", "By Löwdin's projections, O's p orbital along the axis of Vzz holds 1.67 electrons, and the two across it 1.67 each on average. These counts move charge from anions to cations, so they compare only between sites with like neighbours, and to about 0.03 electron. In our tests an imbalance of under 0.2 electron followed the gradient poorly.", "The remaining notes are on the crystal's structure and ground state.", "The crystal lies 67 meV per atom above another structure of this formula, a measured one (COD 2100266) in space group P2_1/c."]}, "run_times": {"this_property": ["r²SCAN single point with electric field gradients (10 atoms, 7×7×7 k-mesh): 8 s on 4 vCPUs (Intel Xeon).", "r²SCAN single point (10 atoms, 7×7×7 k-mesh): 7 s on 4 vCPUs (Intel Xeon).", "Together these used 60 vCPU-seconds."]}}